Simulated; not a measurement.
{"material": "amorphous W₅₄Pt₂₄Co₁₇B₅", "nominal_atomic_percent": {"B": 5.0, "Co": 17.0, "Pt": 24.0, "W": 54.0}, "how_its_cells_were_made": "The learned potential PET-OMat-S 1.0 cooled 6 melts of about 100 atoms (starting temperature 4500 K) at 120 K/ps, with its pressure corrected to DFT's, to 45% of their starting temperature, and then to 300 K in a few ps. VASP, in r²SCAN at one k-point, with collinear spin from a ferromagnetic start, then relaxed each glass's atoms and volume at 0 K. So fast a quench leaves more disorder than a real glass has, and the composition may really crystallise or unmix.", "cell": "Number 2 of 5. One cell's values scatter about the glass's.", "atoms_in_the_cell": {"B": 5, "Co": 17, "Pt": 24, "W": 54}, "structure": {"method": "A learned potential's quench, relaxed in r²SCAN by VASP.", "cubic_cell_side_angstrom": 11.372, "positions_angstrom": {"B": [[2.37, 10.2, 1.31], [9.75, 3.88, 10.05], [0.41, 4.87, 5.12], [8.33, 7.91, 9.16], [1.61, 1.22, 6.84]], "Co": [[3.41, 10.5, 10.76], [9.18, 5.0, 5.82], [5.27, 2.42, 8.65], [11.35, 7.37, 10.9], [1.69, 3.15, 0.14], [0.85, 10.98, 7.67], [3.38, 0.41, 8.37], [3.65, 7.16, 7.22], [3.08, 0.09, 2.87], [9.45, 4.4, 2.36], [9.81, 4.09, 7.99], [4.08, 6.07, 5.24], [11.04, 8.71, 3.34], [10.99, 2.17, 10.7], [3.49, 8.6, 5.36], [10.54, 3.32, 4.4], [6.79, 3.44, 1.77]], "Pt": [[7.43, 0.95, 7.45], [0.34, 10.43, 5.2], [7.07, 5.89, 2.43], [9.47, 7.19, 1.44], [11.04, 10.95, 9.93], [7.9, 10.08, 5.36], [5.92, 8.32, 6.01], [1.51, 8.58, 7.0], [8.01, 1.24, 2.43], [10.3, 8.33, 5.69], [0.84, 4.5, 2.89], [6.88, 10.95, 0.58], [3.73, 1.6, 10.75], [10.33, 6.23, 3.96], [7.85, 3.62, 4.08], [6.16, 7.37, 8.56], [6.16, 3.09, 6.18], [5.9, 4.72, 10.04], [6.98, 8.57, 1.82], [2.23, 5.07, 7.19], [10.27, 1.6, 8.29], [7.45, 5.06, 7.75], [4.33, 3.82, 0.88], [3.94, 6.67, 9.72]], "W": [[4.15, 9.33, 8.2], [1.56, 6.76, 4.85], [6.64, 5.69, 5.28], [5.08, 4.09, 3.55], [8.9, 2.55, 0.43], [0.46, 3.18, 6.66], [5.29, 1.26, 2.16], [10.92, 4.81, 0.37], [1.47, 1.79, 9.05], [4.96, 6.5, 0.84], [8.33, 7.36, 6.96], [5.56, 0.0, 9.54], [11.16, 2.3, 2.02], [9.76, 10.83, 7.04], [3.27, 3.92, 9.47], [1.39, 6.78, 9.16], [7.5, 9.73, 8.23], [1.71, 9.39, 9.61], [0.2, 9.37, 0.9], [5.3, 11.08, 6.69], [8.08, 7.68, 4.15], [10.4, 8.59, 8.47], [2.74, 4.06, 4.76], [6.32, 2.17, 11.12], [9.0, 2.55, 6.15], [5.46, 8.97, 10.65], [7.89, 2.9, 9.18], [0.54, 4.27, 9.25], [4.29, 1.68, 4.56], [2.83, 11.06, 5.72], [9.9, 0.15, 0.89], [2.65, 2.46, 2.37], [11.08, 6.18, 7.03], [1.26, 1.65, 4.58], [4.62, 9.79, 1.7], [8.42, 0.28, 9.87], [2.15, 5.53, 0.15], [0.67, 11.16, 2.74], [5.13, 10.29, 4.18], [9.04, 9.92, 2.73], [2.72, 8.1, 0.41], [8.17, 4.87, 0.12], [9.75, 0.76, 4.37], [8.97, 9.23, 10.9], [3.21, 5.95, 2.68], [6.86, 1.0, 4.68], [7.29, 7.13, 11.0], [4.84, 4.98, 7.51], [9.64, 6.17, 9.52], [1.45, 0.64, 0.34], [4.98, 7.62, 3.46], [3.38, 2.54, 6.92], [0.76, 6.97, 2.03], [2.35, 8.89, 3.19]]}}, "density": {"method": "The volume that VASP's r²SCAN gave after the learned potential's quench.", "known_error": "Against 31 measured amorphous metals it was 3% high on average, and its root-mean-square error in a change was 9%.", "g_per_cm3": 17.7}}